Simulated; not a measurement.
{"formula": "LaZnGa4", "space_group": "Cmcm", "property": "orbital make-up of the electronic states", "method": {"name": "r²SCAN, with Löwdin's projections of the states", "program": "our DFT code", "known_error": "In our tests on 61 crystals, our DFT code and VASP agreed within 0.05 eV on a centre and 1 point on a share nine times in ten, but another choice of orbitals often changes a share by 10 to 60% of itself, and typically moves a centre by 0.1 eV, or by 0.3 for an early metal's d and 0.7 for a metal's p."}, "notes": ["Our DFT code projects the states on free atoms' orbitals, made orthogonal by Löwdin's method, and our own script averages over energy, so counts and shares are approximate.", "A shell's centre is the mean energy of the middle 80% of its filled states, over all its element's atoms, and its marks are the means around their 10% and 90% points. Its count includes its share of the bonds, so a formally empty shell has one too.", "In our tests against measurement (in arXiv:1505.05245 and arXiv:2007.11150), r²SCAN put the d states of Zn and Cd 1.6 to 3.2 eV too high.", "Energies are from the Fermi level, and states are counted down to −12 eV, or −17 for La 5d, Zn 3d, Ga 4s and Ga 4p. A shell may have gaps between its marks, so its centre is a mean and needn't be a level. Weight in a distant band can pull a mark far out, and the centre too.", "Densities of states are of both spins, and are converged to about 5%, except beside narrow peaks and in dips. Those at the Fermi level are averaged over about 0.1 eV, so beside a steep edge they take in its tail.", "The rest of the states lies in shells that aren't named, such as most elements' outer s, or in no orbital, as between the atoms. Most metals' empty p shells aren't projected on, so their neighbours' counts and shares take in part of that weight.", "The d shell of La is wide enough to take in part of the neighbours' states, so its weight in the filled states and at the Fermi level can be too high.", "The f shell of La is empty in the free atom, so its count is mixed in from other states, and its weight in the filled states and at the Fermi level depends much on the projection."], "structure": {"cell": {"a": 4.304, "b": 16.438, "c": 6.68}, "sites": [["La", "4c", 0, 0.3891, 0.25], ["Zn", "4c", 0, 0.7311, 0.25], ["Ga", "4a", 0, 0, 0], ["Ga", "4c", 0, 0.5744, 0.25], ["Ga", "8f", 0, 0.1765, 0.0581]], "relaxed_in": "r²SCAN", "starting_structure": "a calculated one from the Alexandria database"}, "values": {"filled_shells": {"La 5d": {"electrons_per_atom": 2.4, "centre_eV": -2.79, "lower_mark_eV": -7.0, "upper_mark_eV": -0.5}, "La 4f": {"electrons_per_atom": 0.2, "centre_eV": -1.47, "lower_mark_eV": -4.6, "upper_mark_eV": -0.2}, "Zn 3d": {"electrons_per_atom": 9.9, "centre_eV": -8.08, "lower_mark_eV": -8.3, "upper_mark_eV": -7.7}, "Ga 4s": {"electrons_per_atom": 1.2, "centre_eV": -6.04, "lower_mark_eV": -9.7, "upper_mark_eV": -1.8}, "Ga 4p": {"electrons_per_atom": 2.0, "centre_eV": -3.44, "lower_mark_eV": -8.2, "upper_mark_eV": -0.8}}, "states_at_the_fermi_level_per_eV_per_atom": 0.34, "mean_states_per_eV_per_atom_in_ranges_from_the_fermi_level": {"−1.5 to 0 eV": 0.35, "−0.3 to 0 eV": 0.36, "0 to 0.3 eV": 0.39, "0 to 1.5 eV": 0.45}, "shares_at_the_fermi_level_percent": {"Ga 4p": 49, "La 5d": 22, "Ga 4s": 15, "La 4f": 7, "Zn 3d": 1, "the rest": 7}, "states_at_the_fermi_level_per_eV_per_atom_of_its_element": {"La 5d": 0.44, "La 4f": 0.13, "Zn 3d": 0.015, "Ga 4s": 0.076, "Ga 4p": 0.25}}, "ground_state": {"method": "r²SCAN", "program": "our DFT code", "energy_above_hull_meV_per_atom": 107, "magnetic_order": "none"}, "notes_on_the_results": {"notes": ["Within 1.5 eV of the Fermi level the density of states, per eV and atom and averaged over about 0.1 eV, is highest (0.69) at the upper end of that range. Within 1.5 eV of the Fermi level it is lowest (0.29) at −0.50 eV."]}, "run_times": {"this_property": ["Our DFT code, r²SCAN single point with density of states (12 atoms, 486 k-points, 2,560-point k-mesh for the density of states): 72 s on 16 vCPUs (Intel Xeon)."]}}